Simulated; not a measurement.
{"material": "amorphous Zr₀.₆Ca₀.₄O₁.₆ on InGaP₂", "family": "amorphous insulators on silicon, germanium and other cubic channels", "design": {"channel": "InGaP2", "host": "Zr", "guest": "Ca", "share": 0.4, "nitrogen": 0}, "what": "one periodic stack of amorphous Zr₀.₆Ca₀.₄O₁.₆ and InGaP₂(001), with two interfaces", "formula": "Ca20Ga24In24Zr30O92P40", "method": "A stack is periodic, with two abrupt interfaces on InGaP₂(001), and has no native oxide, interlayer, hydrogen or fixed charge. Both of the channel's faces end in Ga and In. The insulator has just enough extra anions to take the electrons of the faces' cut bonds. The channel is an unstrained, ordered cell of eight atoms, and not a random alloy. The insulator was melted and quenched between the faces by the learned potential PET-MAD, with every mass set to 25 u, under restraints that keep the channel whole, its back bonds free of anions, the anions apart and the film unpolarised. Then r²SCAN relaxed it for up to about eight steps at one k-point, with the channel's inner planes held, and lined up the two sides by the potentials at their atoms. The insulator's edges are medians over 6 cells of the glass alone, which PET-MAD quenched and r²SCAN relaxed. They are from PBE0 with 1/ε∞ of exact exchange, in one snapshot of PET-MAD's zero-point and 300 K vibrations. The channel's edges are HSE06's at r²SCAN's lattice, with the valence edge raised as spin–orbit coupling raises r²SCAN's. The code is our DFT code, but for the channel's lattice and spin–orbit shift and the glass's ε∞, which are VASP's.", "check_against_measurements": {"summary": "This method failed its check, against internal photoemission from one group on 12 channels and photoemission from seven groups on silicon. Between channels, a change in the insulator's conduction edge over the channel's valence edge was 0.68 eV off (root mean square), where 0.5 was allowed and predicting no change gives 0.70. A change of insulator was 0.69 eV off for electrons, against 0.64, and 0.87 for holes, against 0.92. Without silica, both were about twice as far off as predicting no change. Against internal photoemission, the conduction edges of insulators other than silica lay 0.5 eV too low on silicon, on average, and 0.5 eV too high on germanium. Barriers for holes were 0.7 eV too high on average, and Al₂O₃'s and HfO₂'s on silicon 0.9 to 2.3 eV too high. Nine of the alloy channels weren't compared, SiGe among them. The channel's gap, which the barrier for electrons subtracts, is unchecked, as are the density, the permittivity and the bonds.", "properties": {}}, "caveats": ["The potential feels no long-range field, and it sets where the ions near the interface end up, and so the interface's dipole. Melting eight pairs again in r²SCAN moved their mean barriers by up to 0.7 eV, and the standard errors leave that out.", "A stack has a gap if r²SCAN gives it over 0.3 eV at its one k-point. The others are averaged in, and the mean is unsound if they are the majority.", "By our own rule, a cell is partly crystallised if its cations' strongest Bragg peak is over half a perfect crystal's. Glassy ones have 0.15 to 0.4 of it, and some lie between.", "The hybrid's gaps of these glasses can miss those of real films by about 2 eV either way. Silica's is 9.9 eV against a measured 8.9 (Afanas'ev and Stesmans, 2000)."], "this_stack": {"electron_barrier_ev": 1.505, "hole_barrier_ev": 2.549, "r2scan_gap_at_one_k_point_ev": 1.947}, "mean_of_all_stacks": {"electron_barrier_ev": 1.69, "hole_barrier_ev": 2.365, "percent_with_a_gap": 100.0}, "partly_crystallised": false, "strongest_bragg_peak_of_the_cations": 0.288, "mean_atom_of_the_channel_faces": {"bonds_to_insulator_anions": 2.188, "bonds_to_insulator_cations": 0.0, "bonds_along_the_face": 0.0, "share_with_under_four_bonds": 0.0}, "largest_force_left_ev_angstrom": 0.972, "quench_ps": 13.8, "structure_from_learned_potential": {"lattice_angstrom": [[11.355, 0.0, 0.0], [0.0, 11.355, 0.0], [0.0, 0.0, 32.926]], "sites_fractional": [["Ga", 0.9894, 0.0123, 0.4327], ["In", 0.2203, 0.2325, 0.4409], ["Ga", 0.0079, 0.5064, 0.4264], ["In", 0.2253, 0.7199, 0.4286], ["Ga", 0.5164, 0.9956, 0.4405], ["In", 0.72, 0.2455, 0.4353], ["Ga", 0.5134, 0.5221, 0.4284], ["In", 0.7553, 0.7262, 0.4326], ["P", 0.1185, 0.3668, 0.3888], ["P", 0.3821, 0.1203, 0.3981], ["P", 0.1067, 0.8759, 0.3918], ["P", 0.3861, 0.6314, 0.3857], ["P", 0.606, 0.3752, 0.3869], ["P", 0.8744, 0.1363, 0.391], ["P", 0.6225, 0.8712, 0.3926], ["P", 0.8909, 0.6254, 0.3842], ["Ga", 0.998, 0.2511, 0.3456], ["In", 0.2512, 0.0002, 0.3484], ["Ga", 0.0013, 0.7539, 0.3438], ["In", 0.2508, 0.4965, 0.3451], ["Ga", 0.4928, 0.2456, 0.3467], ["In", 0.7497, 1.0, 0.3466], ["Ga", 0.5036, 0.7549, 0.345], ["In", 0.7479, 0.4963, 0.3445], ["P", 0.1144, 0.125, 0.3017], ["P", 0.3856, 0.375, 0.3017], ["P", 0.1144, 0.625, 0.3017], ["P", 0.3856, 0.875, 0.3017], ["P", 0.6144, 0.125, 0.3017], ["P", 0.8856, 0.375, 0.3017], ["P", 0.6144, 0.625, 0.3017], ["P", 0.8856, 0.875, 0.3017], ["Ga", 0.0, 0.0, 0.2586], ["In", 0.25, 0.25, 0.2586], ["Ga", 0.0, 0.5, 0.2586], ["In", 0.25, 0.75, 0.2586], ["Ga", 0.5, 0.0, 0.2586], ["In", 0.75, 0.25, 0.2586], ["Ga", 0.5, 0.5, 0.2586], ["In", 0.75, 0.75, 0.2586], ["P", 0.1144, 0.375, 0.2155], ["P", 0.3856, 0.125, 0.2155], ["P", 0.1144, 0.875, 0.2155], ["P", 0.3856, 0.625, 0.2155], ["P", 0.6144, 0.375, 0.2155], ["P", 0.8856, 0.125, 0.2155], ["P", 0.6144, 0.875, 0.2155], ["P", 0.8856, 0.625, 0.2155], ["Ga", 0.0, 0.25, 0.1724], ["In", 0.25, 0.0, 0.1724], ["Ga", 0.0, 0.75, 0.1724], ["In", 0.25, 0.5, 0.1724], ["Ga", 0.5, 0.25, 0.1724], ["In", 0.75, 0.0, 0.1724], ["Ga", 0.5, 0.75, 0.1724], ["In", 0.75, 0.5, 0.1724], ["P", 0.1144, 0.125, 0.1293], ["P", 0.3856, 0.375, 0.1293], ["P", 0.1144, 0.625, 0.1293], ["P", 0.3856, 0.875, 0.1293], ["P", 0.6144, 0.125, 0.1293], ["P", 0.8856, 0.375, 0.1293], ["P", 0.6144, 0.625, 0.1293], ["P", 0.8856, 0.875, 0.1293], ["Ga", 0.001, 0.9963, 0.0849], ["In", 0.2541, 0.2456, 0.0877], ["Ga", 0.0002, 0.5025, 0.0857], ["In", 0.2455, 0.7501, 0.0818], ["Ga", 0.5051, 0.9954, 0.0876], ["In", 0.7542, 0.2501, 0.0852], ["Ga", 0.4972, 0.5073, 0.087], ["In", 0.7493, 0.7525, 0.0847], ["P", 0.1238, 0.3782, 0.0461], ["P", 0.3922, 0.1194, 0.0457], ["P", 0.1166, 0.8857, 0.0343], ["P", 0.3879, 0.6246, 0.0384], ["P", 0.6268, 0.4001, 0.0453], ["P", 0.8858, 0.116, 0.0412], ["P", 0.6241, 0.8894, 0.0427], ["P", 0.8808, 0.6256, 0.0372], ["Ga", 0.0269, 0.2321, 0.0074], ["In", 0.2676, 0.0179, 0.9908], ["Ga", 0.9655, 0.7805, 0.9991], ["In", 0.2936, 0.4537, 0.0002], ["Ga", 0.5162, 0.256, 0.0137], ["In", 0.7326, 0.0358, 0.9889], ["Ga", 0.5012, 0.7738, 0.9999], ["In", 0.7076, 0.5458, 0.9899], ["O", 0.8141, 0.485, 0.9429], ["Zr", 0.9462, 0.1414, 0.7703], ["O", 0.6494, 0.098, 0.8199], ["O", 0.0862, 0.3786, 0.886], ["Ca", 0.0157, 0.4877, 0.9412], ["O", 0.6909, 0.2033, 0.6043], ["O", 0.82, 0.0373, 0.7429], ["Ca", 0.021, 0.7367, 0.5096], ["O", 0.9643, 0.7519, 0.8274], ["O", 0.233, 0.4795, 0.627], ["O", 0.6787, 0.5144, 0.8043], ["O", 0.8019, 0.1163, 0.9319], ["Ca", 0.2996, 0.0642, 0.6589], ["O", 0.3009, 0.9405, 0.5918], ["O", 0.0916, 0.1925, 0.5483], ["Ca", 0.2398, 0.3022, 0.5813], ["Ca", 0.4846, 0.2927, 0.4982], ["Zr", 0.2971, 0.537, 0.5065], ["Zr", 0.37, 0.3012, 0.7393], ["O", 0.5966, 0.7879, 0.6671], ["O", 0.6104, 0.1171, 0.4632], ["Zr", 0.1441, 0.8742, 0.596], ["Zr", 0.1093, 0.5843, 0.5964], ["O", 0.794, 0.6558, 0.6334], ["O", 0.8251, 0.6781, 0.489], ["O", 0.9695, 0.425, 0.7157], ["Zr", 0.3719, 0.9592, 0.7588], ["O", 0.9083, 0.4319, 0.4622], ["Zr", 0.3265, 0.6389, 0.7689], ["Zr", 0.8169, 0.6403, 0.812], ["O", 0.5551, 0.2936, 0.7663], ["Ca", 0.327, 0.8609, 0.526], ["O", 0.8065, 0.2498, 0.7736], ["Zr", 0.9704, 0.3021, 0.8511], ["O", 0.6215, 0.3868, 0.9334], ["O", 0.1292, 0.9431, 0.6554], ["O", 0.2734, 0.6454, 0.7035], ["Zr", 0.4914, 0.2815, 0.9191], ["O", 0.7323, 0.7722, 0.7878], ["O", 0.1654, 0.4804, 0.5471], ["O", 0.5388, 0.361, 0.8579], ["Ca", 0.5848, 0.7222, 0.5173], ["Zr", 0.5223, 0.4933, 0.582], ["Zr", 0.7718, 0.4963, 0.498], ["Ca", 0.9433, 0.0087, 0.6819], ["Zr", 0.834, 0.5084, 0.5955], ["Ca", 0.4509, 0.1791, 0.8321], ["O", 0.2507, 0.3316, 0.4924], ["O", 0.4465, 0.3476, 0.5647], ["O", 0.1122, 0.594, 0.4586], ["O", 0.3978, 0.5717, 0.8219], ["Ca", 0.9173, 0.6131, 0.6915], ["O", 0.197, 0.4087, 0.951], ["Ca", 0.6148, 0.8918, 0.8247], ["Zr", 0.9678, 0.7726, 0.8906], ["O", 0.5491, 0.9886, 0.7563], ["Ca", 0.7203, 0.9896, 0.5077], ["O", 0.1728, 0.7202, 0.5621], ["O", 0.7115, 0.5866, 0.7114], ["O", 0.3038, 0.7023, 0.4844], ["O", 0.9865, 0.9533, 0.5797], ["O", 0.0828, 0.1197, 0.4627], ["O", 0.3528, 0.1298, 0.734], ["O", 0.3367, 0.2989, 0.8886], ["O", 0.9992, 0.8155, 0.7116], ["Zr", 0.0251, 0.0495, 0.5237], ["Zr", 0.7795, 0.2927, 0.9463], ["O", 0.3316, 0.0956, 0.9336], ["O", 0.4949, 0.102, 0.6456], ["O", 0.3147, 0.9083, 0.7041], ["O", 0.677, 0.2244, 0.7006], ["O", 0.4698, 0.5663, 0.637], ["Zr", 0.1361, 0.0225, 0.841], ["O", 0.8511, 0.1049, 0.5384], ["Zr", 0.6711, 0.1351, 0.7573], ["O", 0.0459, 0.9834, 0.7874], ["O", 0.1897, 0.7846, 0.7617], ["O", 0.4236, 0.4655, 0.4702], ["Zr", 0.1986, 0.2475, 0.9235], ["O", 0.4265, 0.5059, 0.7439], ["Ca", 0.5934, 0.941, 0.6221], ["O", 0.9167, 0.1257, 0.8367], ["O", 0.1196, 0.7193, 0.6394], ["O", 0.1196, 0.1655, 0.8743], ["Zr", 0.3326, 0.4958, 0.6754], ["Zr", 0.5116, 0.4439, 0.8052], ["Ca", 0.7292, 0.4029, 0.7402], ["O", 0.7947, 0.9802, 0.6319], ["O", 0.6676, 0.8626, 0.5589], ["O", 0.6019, 0.6797, 0.9681], ["O", 0.6317, 0.6004, 0.4563], ["O", 0.6254, 0.9431, 0.9509], ["O", 0.4114, 0.3223, 0.9758], ["Zr", 0.064, 0.2924, 0.6751], ["Zr", 0.0322, 0.4618, 0.7719], ["O", 0.7704, 0.9253, 0.8707], ["Zr", 0.1755, 0.8024, 0.6927], ["O", 0.8972, 0.8113, 0.9505], ["O", 0.812, 0.2983, 0.8835], ["O", 0.5525, 0.1285, 0.895], ["O", 0.9137, 0.9446, 0.4766], ["Ca", 0.0386, 0.3522, 0.5126], ["O", 0.4494, 0.3487, 0.6798], ["O", 0.1411, 0.1567, 0.9762], ["O", 0.6351, 0.1977, 0.9796], ["O", 0.0616, 0.6506, 0.9081], ["O", 0.3506, 0.331, 0.7996], ["O", 0.6697, 0.556, 0.5499], ["O", 0.0936, 0.8988, 0.8771], ["O", 0.9787, 0.4729, 0.6287], ["O", 0.6718, 0.3556, 0.4838], ["O", 0.3958, 0.8757, 0.9718], ["O", 0.4256, 0.6006, 0.5451], ["Ca", 0.6925, 0.7885, 0.9173], ["O", 0.6692, 0.4536, 0.6234], ["O", 0.4345, 0.7858, 0.7701], ["O", 0.0344, 0.1652, 0.717], ["O", 0.9208, 0.4634, 0.8215], ["O", 0.2259, 0.3795, 0.7112], ["O", 0.9447, 0.642, 0.5705], ["O", 0.4977, 0.9032, 0.4856], ["O", 0.5143, 0.8618, 0.8819], ["Ca", 0.7098, 0.4742, 0.8797], ["Zr", 0.4759, 0.9728, 0.9235], ["Zr", 0.6374, 0.6218, 0.6599], ["O", 0.1934, 0.2299, 0.6431], ["O", 0.0508, 0.2883, 0.7944], ["Ca", 0.6132, 0.7976, 0.7354], ["Ca", 0.2517, 0.4489, 0.8482], ["Zr", 0.7632, 0.0937, 0.8707], ["O", 0.8675, 0.4209, 0.5438], ["Zr", 0.8422, 0.1218, 0.5999], ["O", 0.1787, 0.5421, 0.7886], ["O", 0.7969, 0.6637, 0.8728], ["O", 0.9445, 0.1975, 0.6416], ["O", 0.3037, 0.0176, 0.8151], ["Ca", 0.8341, 0.8142, 0.5923], ["O", 0.9441, 0.6287, 0.7616], ["Zr", 0.0218, 0.8047, 0.7734], ["O", 0.1403, 0.9155, 0.5217], ["O", 0.9435, 0.3073, 0.9674], ["Zr", 0.5829, 0.2451, 0.6514]]}, "structure_after_r2scan": {"lattice_angstrom": [[11.355, 0.0, 0.0], [0.0, 11.355, 0.0], [0.0, 0.0, 32.926]], "sites_fractional": [["Ga", 0.9881, 0.0071, 0.433], ["In", 0.2245, 0.2117, 0.4452], ["Ga", 0.0136, 0.5126, 0.4302], ["In", 0.2264, 0.7301, 0.4297], ["Ga", 0.5287, 0.9927, 0.4356], ["In", 0.7118, 0.2448, 0.4345], ["Ga", 0.4918, 0.5197, 0.4324], ["In", 0.7412, 0.7164, 0.4328], ["P", 0.1212, 0.3628, 0.3945], ["P", 0.3839, 0.1153, 0.3971], ["P", 0.1054, 0.8775, 0.3907], ["P", 0.3812, 0.6338, 0.3863], ["P", 0.5953, 0.3771, 0.3886], ["P", 0.8741, 0.1373, 0.3922], ["P", 0.6251, 0.8643, 0.3893], ["P", 0.8911, 0.624, 0.3865], ["Ga", 0.9998, 0.252, 0.3472], ["In", 0.2513, 0.9998, 0.3475], ["Ga", 0.9993, 0.7522, 0.344], ["In", 0.248, 0.4934, 0.3466], ["Ga", 0.492, 0.2448, 0.3464], ["In", 0.7522, 0.0013, 0.3462], ["Ga", 0.5014, 0.7523, 0.3441], ["In", 0.7458, 0.4946, 0.3459], ["P", 0.1144, 0.125, 0.3017], ["P", 0.3856, 0.375, 0.3017], ["P", 0.1144, 0.625, 0.3017], ["P", 0.3856, 0.875, 0.3017], ["P", 0.6144, 0.125, 0.3017], ["P", 0.8856, 0.375, 0.3017], ["P", 0.6144, 0.625, 0.3017], ["P", 0.8856, 0.875, 0.3017], ["Ga", 0.0, 0.0, 0.2586], ["In", 0.25, 0.25, 0.2586], ["Ga", 0.0, 0.5, 0.2586], ["In", 0.25, 0.75, 0.2586], ["Ga", 0.5, 0.0, 0.2586], ["In", 0.75, 0.25, 0.2586], ["Ga", 0.5, 0.5, 0.2586], ["In", 0.75, 0.75, 0.2586], ["P", 0.1144, 0.375, 0.2155], ["P", 0.3856, 0.125, 0.2155], ["P", 0.1144, 0.875, 0.2155], ["P", 0.3856, 0.625, 0.2155], ["P", 0.6144, 0.375, 0.2155], ["P", 0.8856, 0.125, 0.2155], ["P", 0.6144, 0.875, 0.2155], ["P", 0.8856, 0.625, 0.2155], ["Ga", 0.0, 0.25, 0.1724], ["In", 0.25, 0.0, 0.1724], ["Ga", 0.0, 0.75, 0.1724], ["In", 0.25, 0.5, 0.1724], ["Ga", 0.5, 0.25, 0.1724], ["In", 0.75, 0.0, 0.1724], ["Ga", 0.5, 0.75, 0.1724], ["In", 0.75, 0.5, 0.1724], ["P", 0.1144, 0.125, 0.1293], ["P", 0.3856, 0.375, 0.1293], ["P", 0.1144, 0.625, 0.1293], ["P", 0.3856, 0.875, 0.1293], ["P", 0.6144, 0.125, 0.1293], ["P", 0.8856, 0.375, 0.1293], ["P", 0.6144, 0.625, 0.1293], ["P", 0.8856, 0.875, 0.1293], ["Ga", 0.0017, 0.9936, 0.0834], ["In", 0.2559, 0.2438, 0.087], ["Ga", 0.9991, 0.5046, 0.0844], ["In", 0.2445, 0.7484, 0.0807], ["Ga", 0.5065, 0.9944, 0.0866], ["In", 0.7541, 0.2487, 0.0841], ["Ga", 0.4977, 0.5062, 0.0863], ["In", 0.7516, 0.7508, 0.083], ["P", 0.1232, 0.3775, 0.0461], ["P", 0.3937, 0.1172, 0.044], ["P", 0.1098, 0.8749, 0.0321], ["P", 0.3855, 0.6194, 0.0375], ["P", 0.625, 0.3969, 0.0443], ["P", 0.8839, 0.1122, 0.0407], ["P", 0.6256, 0.888, 0.0414], ["P", 0.881, 0.6245, 0.0339], ["Ga", 0.023, 0.2329, 0.0082], ["In", 0.261, 0.0063, 0.9929], ["Ga", 0.9612, 0.7712, 0.9876], ["In", 0.291, 0.4443, 0.9985], ["Ga", 0.5233, 0.2489, 0.0103], ["In", 0.7504, 0.0176, 0.9835], ["Ga", 0.4998, 0.7699, 0.0001], ["In", 0.7073, 0.5379, 0.9878], ["O", 0.8155, 0.4829, 0.94], ["Zr", 0.9414, 0.1386, 0.7648], ["O", 0.6575, 0.0905, 0.8224], ["O", 0.0688, 0.4184, 0.8766], ["Ca", 0.0136, 0.4945, 0.9383], ["O", 0.6682, 0.2117, 0.6044], ["O", 0.8103, 0.0386, 0.7395], ["Ca", 0.9875, 0.7371, 0.5112], ["O", 0.9667, 0.7516, 0.8273], ["O", 0.2172, 0.4753, 0.6288], ["O", 0.6756, 0.5147, 0.8022], ["O", 0.8068, 0.1133, 0.9282], ["Ca", 0.2835, 0.0837, 0.6671], ["O", 0.3408, 0.8834, 0.5887], ["O", 0.0535, 0.1888, 0.5535], ["Ca", 0.2333, 0.2846, 0.5745], ["Ca", 0.468, 0.3053, 0.5026], ["Zr", 0.2803, 0.5826, 0.513], ["Zr", 0.3496, 0.3006, 0.7411], ["O", 0.5873, 0.7853, 0.6665], ["O", 0.6222, 0.1067, 0.4607], ["Zr", 0.1656, 0.8602, 0.5875], ["Zr", 0.0995, 0.5726, 0.5939], ["O", 0.7886, 0.6555, 0.6335], ["O", 0.7937, 0.6885, 0.4931], ["O", 0.9518, 0.4284, 0.7143], ["Zr", 0.3519, 0.9526, 0.7609], ["O", 0.909, 0.4517, 0.4679], ["Zr", 0.3259, 0.6412, 0.7678], ["Zr", 0.817, 0.6417, 0.8084], ["O", 0.5422, 0.2829, 0.7697], ["Ca", 0.3589, 0.9026, 0.52], ["O", 0.8012, 0.2448, 0.775], ["Zr", 0.9686, 0.3146, 0.8465], ["O", 0.6244, 0.3877, 0.9335], ["O", 0.1382, 0.9415, 0.6447], ["O", 0.2648, 0.6459, 0.7031], ["Zr", 0.4903, 0.2905, 0.9147], ["O", 0.7291, 0.7731, 0.7851], ["O", 0.1608, 0.4665, 0.5452], ["O", 0.5339, 0.3697, 0.8573], ["Ca", 0.5806, 0.7172, 0.5178], ["Zr", 0.5141, 0.4944, 0.5853], ["Zr", 0.7583, 0.4923, 0.5], ["Ca", 0.9488, 0.0155, 0.6749], ["Zr", 0.8229, 0.5021, 0.5964], ["Ca", 0.4415, 0.1763, 0.8303], ["O", 0.2807, 0.2514, 0.502], ["O", 0.4416, 0.3473, 0.571], ["O", 0.1162, 0.607, 0.4622], ["O", 0.3988, 0.5732, 0.8198], ["Ca", 0.912, 0.6189, 0.6904], ["O", 0.1922, 0.3998, 0.9486], ["Ca", 0.6111, 0.8882, 0.8239], ["Zr", 0.9399, 0.7972, 0.8886], ["O", 0.5321, 0.9979, 0.7614], ["Ca", 0.7133, 0.9725, 0.5063], ["O", 0.1688, 0.698, 0.5528], ["O", 0.7135, 0.5859, 0.712], ["O", 0.3116, 0.7373, 0.4851], ["O", 0.9909, 0.8863, 0.5634], ["O", 0.0758, 0.1122, 0.4655], ["O", 0.3293, 0.1289, 0.7369], ["O", 0.3304, 0.2944, 0.8877], ["O", 0.0131, 0.8193, 0.709], ["Zr", 0.021, 0.0383, 0.525], ["Zr", 0.7817, 0.2887, 0.9443], ["O", 0.3124, 0.0808, 0.9339], ["O", 0.4753, 0.092, 0.6463], ["O", 0.3079, 0.9119, 0.7029], ["O", 0.66, 0.224, 0.7016], ["O", 0.4607, 0.562, 0.6412], ["Zr", 0.1145, 0.0389, 0.8402], ["O", 0.8417, 0.0826, 0.5394], ["Zr", 0.6624, 0.1365, 0.7581], ["O", 0.0394, 0.9836, 0.784], ["O", 0.203, 0.7978, 0.7647], ["O", 0.3894, 0.4808, 0.4747], ["Zr", 0.2028, 0.2322, 0.9262], ["O", 0.4181, 0.4996, 0.7425], ["Ca", 0.5244, 0.9121, 0.6165], ["O", 0.9308, 0.1218, 0.8338], ["O", 0.1278, 0.7141, 0.6325], ["O", 0.1084, 0.1835, 0.8763], ["Zr", 0.3214, 0.4923, 0.6757], ["Zr", 0.5109, 0.4443, 0.8023], ["Ca", 0.7451, 0.4018, 0.7389], ["O", 0.8155, 0.9932, 0.6261], ["O", 0.644, 0.8585, 0.561], ["O", 0.5994, 0.6749, 0.9682], ["O", 0.6203, 0.589, 0.4579], ["O", 0.6165, 0.9478, 0.9493], ["O", 0.4122, 0.3144, 0.9728], ["Zr", 0.0492, 0.3071, 0.6693], ["Zr", 0.0391, 0.4611, 0.7667], ["O", 0.7902, 0.9168, 0.8723], ["Zr", 0.178, 0.8031, 0.6856], ["O", 0.8592, 0.8522, 0.9544], ["O", 0.8126, 0.2936, 0.8796], ["O", 0.5314, 0.1308, 0.8951], ["O", 0.9271, 0.9282, 0.4775], ["Ca", 0.0168, 0.3451, 0.5152], ["O", 0.4238, 0.3346, 0.6805], ["O", 0.1403, 0.1549, 0.9798], ["O", 0.6534, 0.1949, 0.9807], ["O", 0.0148, 0.6944, 0.9291], ["O", 0.3407, 0.3328, 0.8006], ["O", 0.6623, 0.5501, 0.5518], ["O", 0.0699, 0.9166, 0.8768], ["O", 0.9722, 0.4678, 0.6296], ["O", 0.6639, 0.3534, 0.4843], ["O", 0.3945, 0.8709, 0.9718], ["O", 0.4207, 0.6071, 0.5495], ["Ca", 0.6768, 0.7862, 0.9175], ["O", 0.661, 0.457, 0.6261], ["O", 0.437, 0.7877, 0.7686], ["O", 0.0248, 0.1708, 0.7122], ["O", 0.9131, 0.4642, 0.8121], ["O", 0.2039, 0.3849, 0.7149], ["O", 0.9349, 0.6227, 0.5687], ["O", 0.5238, 0.9001, 0.4817], ["O", 0.5112, 0.8619, 0.8808], ["Ca", 0.7094, 0.4745, 0.878], ["Zr", 0.4668, 0.972, 0.9228], ["Zr", 0.6332, 0.6196, 0.6618], ["O", 0.1792, 0.2344, 0.6404], ["O", 0.0501, 0.2887, 0.7903], ["Ca", 0.6104, 0.8195, 0.733], ["Ca", 0.2516, 0.4502, 0.8479], ["Zr", 0.7811, 0.0898, 0.8675], ["O", 0.8467, 0.4012, 0.5468], ["Zr", 0.8238, 0.1427, 0.5967], ["O", 0.1765, 0.5523, 0.7881], ["O", 0.7889, 0.6671, 0.8693], ["O", 0.9268, 0.2156, 0.6392], ["O", 0.2845, 0.0222, 0.8158], ["Ca", 0.8175, 0.8203, 0.5924], ["O", 0.9506, 0.6366, 0.7588], ["Zr", 0.032, 0.8028, 0.7726], ["O", 0.1812, 0.9627, 0.5341], ["O", 0.942, 0.3088, 0.9675], ["Zr", 0.5615, 0.2362, 0.6525]]}, "definitions": "The barrier for holes is the channel's valence edge less the insulator's, and that for electrons is the insulator's conduction edge less the channel's. By our own rule, the glass's valence edge passes over one filled level for every 20 anions, which in oxides usually puts it 0.2 to 0.7 eV under the highest, and with nitrogen can put it further. Its conduction edge passes over up to as many empty levels that are spread over fewer than ten atoms.", "run_times": ["r²SCAN and HSE06 on the channel's crystal in our DFT code (8 atoms): 85 s on 16 vCPUs (Intel Xeon).", "melt, quench and vibrations of the glass with PET-MAD, 6 runs (104 atoms): 931 to 984 s each on 4 vCPUs (Intel Xeon).", "r²SCAN relaxation of the glass in our DFT code, 6 runs (104 atoms): 106 to 472 s each on 16 vCPUs (AMD EPYC, Intel Xeon).", "levels of the glass in our DFT code, once with HSE06 and twice with dielectric-dependent PBE0, 6 runs (104 atoms): 231 to 384 s each on 16 vCPUs (AMD EPYC).", "melt and quench of the insulator on the channel with PET-MAD, 10 runs (230 atoms): 669 to 1,223 s each on 16 vCPUs (AMD EPYC, Intel Xeon).", "r²SCAN relaxation of the stack in our DFT code, 10 runs (230 atoms): 146 to 464 s each on 16 vCPUs (AMD EPYC, Intel Xeon)."]}